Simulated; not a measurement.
{"property": "hyperfine couplings of a paramagnetic defect, as ESR and ENDOR would see them", "host": "polar orthorhombic HfO₂", "formula": "HfO2", "defect": "Sr on a site of Hf next to an interstitial H", "symbol": "Sr_Hf–H_i", "charge": 0, "spin_S": "1/2", "method": "Every coupling is calculated by DFT, and not measured, in the plane-wave PAW program VASP 6.6.1 (a patched build), with the tensors as in Szász, Hornos, Marsman and Gali (Phys. Rev. B 88, 075202). Each is under its method's name: the screened hybrid HSE06; DD-PBE0, an unscreened hybrid with a share of 1/ε∞ = 0.212 of exact exchange (with ε∞ from r²SCAN in our DFT code); the meta-GGA r²SCAN; or the GGA PBEsol. With less exact exchange a trapped carrier tends to spread further. The cell has 144 sites, on r²SCAN's lattice from our DFT code, with the Γ point alone, a cutoff of 400 eV and the PAW files H, Hf_sv, O and Sr_sv_GW. The starting structure and the spin came from an earlier search over sites, shapes and spins, in r²SCAN and HSE06 in our DFT code. HSE06 relaxed it at that spin, aiming at forces under 0.05 eV/Å. Each method was then made self-consistent at that one structure and spin, from HSE06's orbitals. The contact term includes VASP's perturbative term for the core's polarisation at O, which VASP finds with a GGA's potential in every method. It leaves out the frozen core's polarisation at Hf and Sr. No quadrupole coupling is given for Hf, as the field gradient there depends too much on the PAW file or on spin–orbit coupling. The calculation is scalar-relativistic, with no spin–orbit coupling, and so has no g shift and no orbital term. It has no vibrations either. Nuclear spins, moments and abundances are from EasySpin's table, after Stone (IAEA INDC(NDS)-0658 and 0650).", "lab_check": "For nuclei other than transition-metal guests' own, the method passed its check against 73 measured couplings of 45 centres: HSE06's median error in a coupling's size was 7%, with 65 within 30%. DD-PBE0's was 7%, r²SCAN's 10% and PBEsol's 19%. HSE06's median error in 16 measured quadrupole couplings' sizes was 8%, and 58 of 71 centres had the point group of their source's model. Signs weren't checked, and many of the measured values were read from abstracts or from others' tables. Another 8 measured centres have no finished calculation.", "known_error": "In tests in HSE06 on a few centres, the largest coupling of the atom with the most spin changed by up to 7% in a cell twice as large (5 centres, in SiC, AlN, Si₃N₄ and HfO₂), by up to 3% with a higher cutoff and finer grids (9 centres), and by under 1% when relaxed further (10). In the first two of those tests, weaker couplings changed by up to 11% and 6%. All of those were at the Γ point. For five more centres in smaller cells of InGaZnO₄, In₂O₃ and ZnO, three of them at a mean-value point, the higher cutoff and finer grids changed none by over 4%. In narrower gaps the spin reaches further, and the errors are larger: for Se⁺ in Si, in PBEsol, 512 sites on a mesh changed the nearest Si's coupling by about 20%, and a weaker one by over a factor of two. Each PAW file was tested on a few small radicals or free ions, against all-electron X2C in PySCF in the same functional, with the coupling's operator by our own code. Each isotope below has VASP's error in a for the worst test with s-like spin, and for the worst with pure p or d spin, whose a comes from polarisation alone, where there was such a test. Those errors are percentages of the all-electron HSE06 value, and a positive one lies on the side away from zero. With p or d spin, much of r²SCAN's and PBEsol's difference from HSE06 in a is this error in the core's treatment, so b and the atoms' spins compare the functionals more fairly. The field gradients weren't tested in that way. Quadrupole couplings of B, Zn, Ga, Ge and In may be somewhat off. Searching 61 defects again, with three times the random moves, found a lower state at 7 of their 183 stable charges (4%).", "definitions": "Couplings are for H = S·A·I, with the state's whole spin S, and include the sign of the isotope's magnetic moment. The isotropic part a is the contact term. The axial part b is half of the dipolar principal value of largest size, so an axial tensor has a + 2b along its axis and a − b across it. At g = 2, 28.0 MHz splits a line by 1 mT. Vzz is the electric field gradient's principal value of largest size, and η is |Vxx − Vyy|/|Vzz|. In the methods other than HSE06, b and Vzz are from the principal values whose axes lie nearest to HSE06's. An atom's spin is the net spin, in electrons, of all the space that is nearer to it than to any other atom, so a vacancy's is shared among its neighbours. The parts by angular momentum are those within its PAW sphere, which misses much of a diffuse orbital and can take in some of a neighbour's. Places are in Å from the defect's middle. They and the axes are in the Cartesian frame of the primitive cell below. A small v is a vacancy.", "notes": ["In the search this charge was never the lowest, at any Fermi level in the gap, so it would be seen only out of equilibrium, as after light or irradiation.", "In the search for starts this host's cell held electrons even around isovalent Zr, so a weakly held electron may be partly the host's own."], "structure_in_HSE06": {"in_words": "One Sr lies on a 7-fold site of Hf, with 7 O at 2.32 to 2.49 Å and 1 H at 2.41 Å. One H lies between the sites, with 1 O at 0.97 Å. Those two atoms are 2.41 Å apart.", "atoms_as_element_x_y_z_spin": ["Sr -0.10 -0.15 -1.19 0.02", "H 0.10 0.15 1.19 0.00", "O -0.66 0.74 1.07 0.00", "O 1.32 -1.27 0.30 0.00", "O 1.86 1.44 0.74 0.00", "O 0.73 1.93 -1.81 0.59", "O -2.06 0.88 -1.94 0.00", "O 1.53 -1.37 -2.44 0.00", "O -1.39 -1.74 -2.45 0.00", "O 1.36 -1.17 2.75 0.00", "Hf 0.23 2.60 1.52 0.00", "O -1.47 -1.63 0.27 0.01", "O 0.69 1.51 3.32 0.00", "Hf -2.53 -0.30 1.51 0.00", "O -1.23 -1.60 2.76 0.00", "Hf 0.16 -2.58 1.45 0.00", "Hf 2.81 -0.26 1.45 0.00", "Hf -0.20 -0.21 4.02 0.00", "O 1.39 3.82 -2.31 0.36"]}, "spin_on_all_atoms_by_element": {"HSE06": {"H": 0.0, "Hf": -0.02, "O": 1.0, "Sr": 0.02}, "DD-PBE0": {"H": 0.0, "Hf": -0.02, "O": 1.0, "Sr": 0.02}, "r²SCAN": {"H": 0.0, "Hf": -0.02, "O": 1.0, "Sr": 0.02}, "PBEsol": {"H": 0.0, "Hf": -0.01, "O": 0.99, "Sr": 0.02}}, "isotopes": {"⁸⁷Sr": {"I": "9/2", "γ/2π_MHz/T": -1.851, "Q_barn": 0.305, "natural_abundance_percent": 7.0, "tests_on_radicals": {"with s-like spin": {"all_electron_a_in_HSE06_MHz": -405, "VASP's_error_percent": {"HSE06": -2, "r²SCAN": 24, "PBEsol": -1}}, "VASP's_error_in_b_in_HSE06_percent": 8}}, "¹H": {"I": "1/2", "γ/2π_MHz/T": 42.577, "natural_abundance_percent": 99.9885, "tests_on_radicals": {"with s-like spin": {"all_electron_a_in_HSE06_MHz": 1440, "VASP's_error_percent": {"HSE06": 0, "r²SCAN": 1, "PBEsol": 0}}}}, "¹⁷O": {"I": "5/2", "γ/2π_MHz/T": -5.774, "Q_barn": -0.0256, "natural_abundance_percent": 0.038, "tests_on_radicals": {"with s-like spin": {"all_electron_a_in_HSE06_MHz": -275, "VASP's_error_percent": {"HSE06": 3, "r²SCAN": 15, "PBEsol": 6}}, "with pure p spin": {"all_electron_a_in_HSE06_MHz": -58.8, "VASP's_error_percent": {"HSE06": 5, "r²SCAN": 69, "PBEsol": 19}}, "VASP's_error_in_b_in_HSE06_percent": 2}}, "¹⁷⁷Hf": {"I": "7/2", "γ/2π_MHz/T": 1.728, "Q_barn": 3.37, "natural_abundance_percent": 18.6, "tests_on_radicals": {"with pure d spin": "none", "with s-like spin": {"all_electron_a_in_HSE06_MHz": 511, "VASP's_error_percent": {"HSE06": 10, "r²SCAN": 10, "PBEsol": 12}}, "VASP's_error_in_b_in_HSE06_percent": -7}}}, "about_the_shells": "No symmetry was imposed on the runs. The approximate point group has those of the crystal's operations that keep the nearby atoms within 0.07 Å (0.2 Å in a flexible network, if its bonds match), and the main spins and their couplings within 15%, in HSE06 or on a mesh if one was run. Spins and tensors are averaged over it, since the supercell and its k-point often have less symmetry than the defect. Where they split like nuclei by more than that, the group found is too low. A shell is the nuclei of one element that lie about as far from the defect's middle and whose principal values match within about 5% of the largest, by symmetry or by chance. Its values are their mean, and its place, neighbours and axis are those of one of them. Only the defect's own atoms, those with the most spin and the most strongly coupled are given, and none that lies nearly as close to the defect's image in the next cell. The values are for one frozen structure, whose spin can be gathered on fewer atoms than ESR finds. A real centre that hops or tunnels between like distortions shows their average, and one on another of the host's sites may differ.", "approximate_point_group": "C1", "shells": [{"nucleus": "⁸⁷Sr", "count": 1, "role": "the defect's own", "place_Å": "-0.10 -0.15 -1.19", "from_the_nearest_atom_with_the_most_spin_Å": 2.32, "neighbours": "7 O at 2.32 to 2.49 Å and 1 H at 2.41 Å", "spin_on_each_atom": {"HSE06": 0.023, "DD-PBE0": 0.023, "r²SCAN": 0.022, "PBEsol": 0.023}, "spin_in_its_sphere_in_HSE06": {"s": 0.008, "p": 0.013, "d": 0.015, "f": 0.003}, "isotropic_a_MHz": {"HSE06": -20.5, "DD-PBE0": -20.1, "r²SCAN": -25.6, "PBEsol": -14.6}, "axial_b_MHz": {"HSE06": -7.15, "DD-PBE0": -7.15, "r²SCAN": -7.19, "PBEsol": -7.09}, "principal_values_in_HSE06_MHz": [-34.8, -13.4, -13.4], "axis_of_b_in_HSE06": "0.42 0.87 -0.27", "quadrupole_coupling_eQVzz/h_MHz": {"HSE06": -71.6, "DD-PBE0": -71.3, "r²SCAN": -71.3, "PBEsol": -67.6}, "η_in_HSE06": 0.26}, {"nucleus": "¹H", "count": 1, "role": "the defect's own", "place_Å": "0.10 0.15 1.19", "from_the_nearest_atom_with_the_most_spin_Å": 3.54, "neighbours": "1 O at 0.97 Å, 1 Sr at 2.41 Å and 1 Hf at 2.48 Å", "spin_on_each_atom": {"HSE06": 0.0, "DD-PBE0": 0.0, "r²SCAN": 0.0, "PBEsol": 0.0}, "isotropic_a_MHz": {"HSE06": -0.01, "DD-PBE0": -0.01, "r²SCAN": -0.01, "PBEsol": -0.03}, "axial_b_MHz": {"HSE06": 1.28, "DD-PBE0": 1.26, "r²SCAN": 1.2, "PBEsol": 1.08}, "principal_values_in_HSE06_MHz": [2.55, -1.49, -1.08], "axis_of_b_in_HSE06": "-0.18 -0.49 0.85"}, {"nucleus": "¹⁷O", "count": 1, "role": "the one with the most spin in HSE06", "place_Å": "0.73 1.93 -1.81", "neighbours": "1 O at 2.06 Å, 2 Hf at 2.08 to 2.09 Å and 1 Sr at 2.32 Å", "spin_on_each_atom": {"HSE06": 0.595, "DD-PBE0": 0.584, "r²SCAN": 0.559, "PBEsol": 0.5}, "spin_in_its_sphere_in_HSE06": {"s": 0.011, "p": 0.51}, "isotropic_a_MHz": {"HSE06": -57.4, "DD-PBE0": -53.7, "r²SCAN": -87.0, "PBEsol": -37.7}, "core's_part_of_a_in_HSE06_MHz": 82.8, "axial_b_MHz": {"HSE06": -96.6, "DD-PBE0": -95.0, "r²SCAN": -91.5, "PBEsol": -79.1}, "principal_values_in_HSE06_MHz": [-251, 39.7, 38.7], "axis_of_b_in_HSE06": "0.22 0.95 -0.20", "quadrupole_coupling_eQVzz/h_MHz": {"HSE06": -9.87, "DD-PBE0": -9.64, "r²SCAN": -8.95, "PBEsol": -7.54}, "η_in_HSE06": 0.4}, {"nucleus": "¹⁷O", "count": 1, "place_Å": "1.39 3.82 -2.31", "from_the_nearest_atom_with_the_most_spin_Å": 2.06, "neighbours": "1 O at 2.06 Å and 4 Hf at 2.18 to 2.32 Å", "spin_on_each_atom": {"HSE06": 0.359, "DD-PBE0": 0.361, "r²SCAN": 0.357, "PBEsol": 0.35}, "spin_in_its_sphere_in_HSE06": {"s": 0.012, "p": 0.31}, "isotropic_a_MHz": {"HSE06": -79.3, "DD-PBE0": -75.6, "r²SCAN": -92.3, "PBEsol": -56.5}, "core's_part_of_a_in_HSE06_MHz": 50.7, "axial_b_MHz": {"HSE06": -59.5, "DD-PBE0": -59.7, "r²SCAN": -59.1, "PBEsol": -55.8}, "principal_values_in_HSE06_MHz": [-198, -20.1, -19.6], "axis_of_b_in_HSE06": "0.34 0.93 -0.15", "quadrupole_coupling_eQVzz/h_MHz": {"HSE06": -5.51, "DD-PBE0": -5.55, "r²SCAN": -5.4, "PBEsol": -5.12}, "η_in_HSE06": 0.3}, {"nucleus": "¹⁷⁷Hf", "count": 1, "place_Å": "2.82 4.82 -3.61", "from_the_nearest_atom_with_the_most_spin_Å": 3.99, "neighbours": "7 O at 2.01 to 2.27 Å", "spin_on_each_atom": {"HSE06": 0.009, "DD-PBE0": 0.009, "r²SCAN": 0.008, "PBEsol": 0.009}, "spin_in_its_sphere_in_HSE06": {"p": 0.002, "d": 0.005}, "isotropic_a_MHz": {"HSE06": 19.8, "DD-PBE0": 19.8, "r²SCAN": 18.1, "PBEsol": 14.8}, "axial_b_MHz": {"HSE06": 4.78, "DD-PBE0": 4.9, "r²SCAN": 4.96, "PBEsol": 5.37}, "principal_values_in_HSE06_MHz": [29.4, 15.2, 14.9], "axis_of_b_in_HSE06": "0.77 0.26 -0.58"}, {"nucleus": "¹⁷⁷Hf", "count": 1, "place_Å": "2.57 2.48 -1.00", "from_the_nearest_atom_with_the_most_spin_Å": 2.08, "neighbours": "7 O at 2.01 to 2.26 Å", "spin_on_each_atom": {"HSE06": -0.013, "DD-PBE0": -0.013, "r²SCAN": -0.012, "PBEsol": -0.009}, "spin_in_its_sphere_in_HSE06": {"s": -0.001, "p": -0.001, "d": -0.013}, "isotropic_a_MHz": {"HSE06": -26.2, "DD-PBE0": -25.1, "r²SCAN": -23.4, "PBEsol": -18.9}, "axial_b_MHz": {"HSE06": -0.77, "DD-PBE0": -0.76, "r²SCAN": -0.75, "PBEsol": -0.68}, "principal_values_in_HSE06_MHz": [-27.8, -26.1, -24.8]}, {"nucleus": "¹⁷⁷Hf", "count": 1, "place_Å": "0.11 2.50 -3.72", "from_the_nearest_atom_with_the_most_spin_Å": 2.09, "neighbours": "7 O at 2.01 to 2.32 Å", "spin_on_each_atom": {"HSE06": -0.012, "DD-PBE0": -0.011, "r²SCAN": -0.01, "PBEsol": -0.007}, "spin_in_its_sphere_in_HSE06": {"s": -0.001, "p": -0.001, "d": -0.011}, "isotropic_a_MHz": {"HSE06": -24.6, "DD-PBE0": -23.5, "r²SCAN": -21.8, "PBEsol": -17.6}, "axial_b_MHz": {"HSE06": -0.95, "DD-PBE0": -0.91, "r²SCAN": -0.85, "PBEsol": -0.74}, "principal_values_in_HSE06_MHz": [-26.5, -24.0, -23.3], "axis_of_b_in_HSE06": "0.72 0.39 0.58"}, {"nucleus": "¹⁷⁷Hf", "count": 1, "place_Å": "-0.20 4.79 -1.06", "from_the_nearest_atom_with_the_most_spin_Å": 3.1, "neighbours": "7 O at 2.02 to 2.24 Å", "spin_on_each_atom": {"HSE06": -0.005, "DD-PBE0": -0.005, "r²SCAN": -0.005, "PBEsol": -0.004}, "spin_in_its_sphere_in_HSE06": {"d": -0.004}, "isotropic_a_MHz": {"HSE06": -6.37, "DD-PBE0": -6.25, "r²SCAN": -6.83, "PBEsol": -6.34}, "axial_b_MHz": {"HSE06": -0.26, "DD-PBE0": -0.25, "r²SCAN": -0.29, "PBEsol": -0.23}, "principal_values_in_HSE06_MHz": [-6.88, -6.16, -6.05], "axis_of_b_in_HSE06": "-0.66 0.30 0.69"}], "agreement_between_methods": {"about": "Each is against HSE06. The overlap is 1 − Σ|s − s′|/Σ(|s| + |s′|) over all atoms, and is 1 where their spins are the same. The counts and the mean are over the shells above that have a principal value of 5 MHz or more in HSE06, and the mean is of the changes' sizes, in the principal value whose axis lies nearest to that of HSE06's largest. DD-PBE0 has nearly HSE06's share of exact exchange in this host, so their agreement is little test.", "DD-PBE0": {"overlap_of_the_atoms'_spins": 0.99, "shells_with_the_same_sign_of_a": "7 of 7", "same_strongest_shell": true, "mean_change_in_the_largest_principal_value_percent": 2}, "r²SCAN": {"overlap_of_the_atoms'_spins": 0.96, "shells_with_the_same_sign_of_a": "7 of 7", "same_strongest_shell": true, "mean_change_in_the_largest_principal_value_percent": 9}, "PBEsol": {"overlap_of_the_atoms'_spins": 0.9, "shells_with_the_same_sign_of_a": "7 of 7", "same_strongest_shell": true, "mean_change_in_the_largest_principal_value_percent": 18}}, "host_crystal": {"space_group": "Pca2_1", "primitive_cell_Å": ["0.0000 5.0301 0.0000", "0.0000 0.0000 5.0588", "5.2461 0.0000 0.0000"], "supercell_matrix": [[-2, 1, -1], [1, -2, -1], [-1, -2, 1]], "nearest_image_Å": 12.4}, "run_times": ["a rough start in PBEsol or PBEsol+U, an HSE06 relaxation, and the couplings in HSE06 and then in the three other methods, in VASP (145 atoms): 9,197 s on 16 vCPUs (Intel Xeon)."]}